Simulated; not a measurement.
{"formula": "Sc2HfZr3N6", "space_group": "C2/m", "property": "relaxed structure and formation energy", "method": {"name": "r²SCAN", "program": "dft", "known_error": "On compounds other than oxides and halides in our tests, it missed measured formation enthalpies by 0.06 eV per atom and volumes by 1.6% on average. Its competing phases and elements may have used any of our builds. Put on one zero, their energies agreed within 0.13 meV per atom in nine of ten, but about one magnetic run in fifty ended in another state."}, "notes": ["A learned potential took the relaxation's first steps, and DFT finished it. No distortion of lower symmetry was looked for, except any that an order of spins or orbitals brings, so the crystal may be unstable against one.", "The values with spin–orbit coupling rest on a further run, with no atom moved. All the others leave it out.", "The hull is built from a list of measured and predicted phases of these elements, in the same method. Most of those were relaxed by a learned potential and then loosely by DFT, which in a few left the potential's cell as it was.", "In our tests the cohesive energies of 22 transition metals missed by 0.4 eV per atom on average, and a compound carries its elements' errors in proportion.", "The states at the Fermi level are averaged over about 0.1 eV.", "A label such as Zr1 counts that element's sites, in the structure's order.", "The formation energy is relative to hcp Sc (ferromagnetic in r²SCAN, unlike the real metal; the moments lower that metal by about 40 meV per Sc atom), hcp Hf, ω-Zr (lower in r²SCAN than its usual form) and N₂ molecules.", "Our list of phases has no other structure of this formula, so none was compared."], "structure": {"cell": {"a": 5.557, "b": 9.627, "c": 5.578, "beta": 109.36}, "sites": [["Sc", "4g", 0, 0.3331, 0], ["Hf", "2a", 0, 0, 0], ["Zr", "2d", 0, 0.5, 0.5], ["Zr", "4h", 0, 0.1691, 0.5], ["N", "4i", 0.2487, 0, 0.7532], ["N", "8j", 0.2468, 0.1657, 0.2441]], "relaxed_in": "r²SCAN", "before_relaxation": {"source": "a calculated one from the Alexandria database", "space_group": "C2/m", "cell": {"a": 5.584, "b": 9.668, "c": 5.617, "beta": 109.4}, "sites": [["Sc", "4g", 0, 0.3331, 0], ["Hf", "2a", 0, 0, 0], ["Zr", "2d", 0, 0.5, 0.5], ["Zr", "4h", 0, 0.1691, 0.5], ["N", "4i", 0.2486, 0, 0.7553], ["N", "8j", 0.246, 0.1654, 0.2422]]}}, "values": {"formation_energy_eV_per_atom": -2.05, "energy_above_hull_meV_per_atom": 10, "cohesive_energy_eV_per_atom": 7.07, "band_gap_eV": 0.0, "states_at_fermi_level_per_eV_per_atom": 0.26, "unenhanced_sommerfeld_coefficient_mJ_per_K2_per_mol_of_atoms": 0.62, "density_g_per_cm3": 7.39, "volume_Å3_per_atom": 11.73, "magnetic_order": "none", "formation_energy_with_spin_orbit_eV_per_atom": -2.05, "band_gap_with_spin_orbit_eV": 0.0, "states_at_fermi_level_with_spin_orbit_per_eV_per_atom": 0.26, "dimensions_of_bonding": 3, "is_polar": false, "nearest_neighbours_Å": {"Hf–N": 2.25, "Sc–N": 2.26, "Zr–N": 2.28}, "neighbours": {"Sc": "6 N (4 at 2.26 and 2 at 2.27 Å), 6 Zr (2 at 3.20 and 4 at 3.22 Å), 3 Sc at 3.21 Å and 3 Hf at 3.21 Å [ScN₆ octahedron]", "Hf": "6 N at 2.25 Å, 6 Sc at 3.21 Å and 6 Zr (2 at 3.22 and 4 at 3.23 Å) [HfN₆ octahedron]", "Zr1": "6 N at 2.29 Å, 6 Zr (2 at 3.19 and 4 at 3.22 Å), 2 Hf at 3.22 Å and 4 Sc at 3.22 Å [ZrN₆ octahedron]", "Zr2": "6 N (4 at 2.28 and 2 at 2.29 Å), 6 Zr (3 at 3.19, 2 at 3.22 and 1 at 3.26 Å), 4 Sc (2 at 3.20 and 2 at 3.22 Å) and 2 Hf at 3.23 Å [ZrN₆ octahedron]", "N1": "1 Hf at 2.25 Å, 2 Sc at 2.27 Å and 3 Zr at 2.29 Å", "N2": "1 Hf at 2.25 Å, 2 Sc at 2.26 Å and 3 Zr (2 at 2.28 and 1 at 2.29 Å)"}, "lowest_mixture_of_other_formulas": [{"formula": "ScZrN2", "space_group": "P4/mmm", "share_of_atoms": 0.667, "formation_energy_eV_per_atom": -2.106, "structure_is_from": "OQMD"}, {"formula": "HfZrN2", "space_group": "P6_3/mmc", "share_of_atoms": 0.333, "formation_energy_eV_per_atom": -1.97, "structure_is_from": "Alexandria"}], "energy_above_that_mixture_meV_per_atom": 10}, "notes_on_the_results": {"notes": ["Through its 6 N, Sc shares edges with 3 Sc, 3 Hf and 6 Zr, and corners with 6 Zr. Through its 6 N, Hf shares edges with 6 Sc and 6 Zr, and corners with 6 Zr. Through its 6 N, each Zr shares edges with 4 Sc, 2 Hf and 6 Zr, and corners with 4 Sc and 2 Hf.", "No lower state came from starting with parallel spins."]}, "run_times": {"relaxation_and_ground_state": ["The learned potential PET-MAD, first guess at the structure, which DFT may not use (12 atoms): 11 s on 4 vCPUs (AMD EPYC).", "r²SCAN single point, 2 runs (12 atoms): 12 s (294 k-points, light settings) and 14 s (4×4×4 k-mesh, spin-polarised) on 4 vCPUs (AMD EPYC).", "r²SCAN single point, 3 runs (12 atoms): from 9 s (294 k-points, spin-polarised, light settings) to 15 s (600 k-points) on 16 vCPUs (AMD EPYC), summing to 37 s.", "r²SCAN relaxation, 2 runs (12 atoms): 13 s (256 k-points, 5 steps) and 17 s (600 k-points, 4 steps) on 16 vCPUs (AMD EPYC).", "r²SCAN single point with band energies (12 atoms, 288 k-points, bands at 452 k-points): 18 s on 16 vCPUs (AMD EPYC).", "r²SCAN single point with density of states (12 atoms, 135 k-points, 1,080-point k-mesh for the density of states): 12 s on 16 vCPUs (AMD EPYC).", "r²SCAN+SOC single point with density of states (12 atoms, 135 k-points, 1,080-point k-mesh for the density of states): 35 s on 16 vCPUs (AMD EPYC).", "Together these used 38 vCPU-minutes."]}}